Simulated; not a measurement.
{"formula": "Mn2InCr3Se8", "space_group": "R-3m", "property": "effective masses", "method": {"name": "r²SCAN without spin–orbit coupling or phonons, as the bare bands' conductivity masses, averaged over each edge's carriers at 300 K", "program": "The DFT code and BoltzTraP2 26.3.1", "known_error": "We have no test on magnets, whose masses depend strongly on the functional."}, "notes": ["A carrier's mass is the harmonic mean over directions.", "The distance to the next band is the least at one k-point, among the states within 0.1 eV of the edge.", "A density-of-states mass is that of one band with both spins which would hold as many carriers.", "Spin–orbit coupling on its heavy atoms can change the masses markedly.", "Spin–orbit coupling splits a degenerate valence top, and can make the holes' density-of-states mass lighter.", "The moments are held in their order, which a real crystal may have lost at 300 K. Another order, even of nearly the same energy, can halve or double a heavy mass.", "The remaining notes are on the crystal's structure and ground state.", "r²SCAN can choose the wrong magnetic order, or give one to a crystal that really has none."], "caution": "Some of these results are doubtful; see the notes after them.", "values": {"electron_mass_mₑ": 0.32, "electron_masses_by_direction_mₑ": {"in the ab plane": 0.44, "along c": 0.21}, "electron_density_of_states_mass_mₑ": 0.21, "effective_density_of_conduction_states_at_300_K_per_cm3": 2.4e+18, "conduction_bottom_at": "Γ", "distance_to_the_next_conduction_band_of_its_spin_eV": 0.96, "distance_to_the_conduction_bottom_of_the_other_spin_eV": 0.14, "hole_mass_mₑ": 1.3, "hole_masses_by_direction_mₑ": {"in the ab plane": 1.4, "along c": 1.2}, "hole_density_of_states_mass_mₑ": 1.4, "effective_density_of_valence_states_at_300_K_per_cm3": 4.3e+19, "valence_top_at": "Γ", "distance_to_the_next_valence_band_of_its_spin_eV": 0.0, "distance_to_the_valence_top_of_the_other_spin_eV": 0.89}, "structure": {"cell": {"a": 7.613, "c": 18.903}, "sites": [["Mn", "6c", 0, 0, 0.3738], ["In", "3a", 0, 0, 0], ["Cr", "9d", 0.5, 0, 0.5], ["Se", "6c", 0, 0, 0.239], ["Se", "18h", 0.1578, 0.8422, 0.0922]], "relaxed_in": "r²SCAN", "starting_structure": "a calculated one, made by putting other elements into a structure from the Materials Project or the Crystallography Open Database and relaxing it with the learned potential PET-OMat"}, "ground_state": {"method": "r²SCAN", "program": "dft", "energy_above_hull_meV_per_atom": 19, "magnetic_order": "ferromagnetic"}, "notes_on_the_results": {"notes": ["Two bands of one spin meet at the valence top.", "The gap of these bands, 0.46 eV, is well under HSE06's, 0.96, but HSE06 can overstate the gaps of such compounds, so either may be the nearer.", "The real crystal may be a metal, without these band edges.", "The remaining notes are on the crystal's structure and ground state.", "The gap depends on the magnetic order: on the k-points of the final runs in r²SCAN, an order with opposed spins at +2.7 meV per Mn or Cr atom has a gap about 0.5 eV wider than the given order's.", "Without a U, the gap in r²SCAN of a compound with moments on an open d shell can be several times too narrow."]}, "run_times": {"this_property": ["r²SCAN single point with band energies, 6 runs (14 atoms, 128 k-points, spin-polarised): from 14 s (bands at 32 k-points) to 49 s (bands at 320 k-points) on 16 vCPUs (AMD EPYC), summing to 4.0 min.", "BoltzTraP2, band interpolation and Boltzmann transport (14 atoms, 9 bands, 519 irreducible k-points): 16 s on 4 vCPUs (AMD EPYC).", "Together these used 65 vCPU-minutes."]}}